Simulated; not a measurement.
{"film": "amorphous Ta₃N₅", "guest": "Au", "charge": "+1", "method": "Plane-wave PAW DFT in our DFT code, at Γ, in fixed periodic cells with one added atom of the guest. Many starts were proposed by a learned potential, and r²SCAN found every structure here, with a cutoff of 330 eV, coarse grids and a held total spin. Energies are single points at those structures, with a free spin and the program's search for lower electronic states, in r²SCAN, r²SCAN+rVV10 and PBEsol at 570 eV, and in HSE06 and DD-PBE0 at 510 eV. (The cutoffs are smooth, and the program's warnings quote their upper ends, 10% higher.) Another method may prefer another site, spin or path than r²SCAN's. DD-PBE0 is PBE0 with 1/ε∞ of exact exchange, here 0.11. A full shell with a wide gap was tested for a magnetic state only in r²SCAN. There is no spin–orbit coupling, and no thermal or zero-point term. A cell's highest filled and lowest empty Kohn–Sham levels are given where they lie at the guest, shifted for its images, which can put them outside the gap.", "cells": "The film is modelled by 5 periodic cells, with no surface, which were chosen from 8 for a low energy and a wide gap. They were quenched from the melt, with springs to keep hot anions from pairing: 3 by the learned potential NEP89, under 1 GPa, at a median of about 40 K/ps and 2 by the learned potential PET-MAD-S 1.6 at a median of about 300 K/ps. The learned potential PET-MAD-S 1.6 then annealed each briefly and kept whichever of 230 or more local disturbances lowered it, and r²SCAN+rVV10 relaxed it to zero stress. This record uses 2 of them.", "check_against_measurements": "This film and charge haven't been checked. In the method's main check, which it missed, singly charged ions' barriers in SiO₂ and As₂Se₃ were about a quarter too low. Six looser comparisons were from 56% too low to 31% too high, and four disputed or doubtful measurements were missed by factors of 2 to 9.", "known_errors": "Cells' barriers scatter by a median 21% of their mean. A missed chain leaves a barrier too high, and a missed site too low. Searched twice as hard from another seed, 11 barriers under 2.8 eV moved by a mean of 7% (37% at worst). Higher ones are usually too high: 11 moved by a mean of 12% (39% at worst), mostly downwards. The RPA, at r²SCAN's structures, differed from 113 full shells' barriers by a mean of 4%, and VASP's r²SCAN from 14 barriers by 1%. In cells four times as large, 9 barriers at charge +1 moved by a mean of 1.4%, and 3 other saddles weren't found again. Real films have rarer and deeper traps, and other defects, than a few small cells do.", "film_alone": {"atoms_in_a_cell": {"N": 70, "Ta": 42}, "density_g_per_cm3": 10.28, "r²SCAN_permittivity_at_Γ_as_a_median_of_three_cells": {"static": 42.15, "optical": 8.98}, "gap_at_Γ_eV": {"r²SCAN": 1.71, "r²SCAN+rVV10": 1.7, "PBEsol": 1.41, "HSE06": 2.33, "DD-PBE0": 2.14}}, "definitions": "A cell's barrier is the highest top on the lowest chain of hops found that takes the guest from its lowest site to a site at least 10 Å away, and counts from the lowest site. The search, in r²SCAN, pulled the guest from the low sites in many directions, ran elastic bands between some of them, converged the saddles that mattered, and relaxed to both sides of each. The other methods were run only at the first site and r²SCAN's one or two highest tops, so they can miss their own highest. It's that atom's own barrier, with no field and no other defect. The charge is the whole cell's, and the barrier has no correction for its images. The film's strain energy is that of its atoms as they stand, with the guest taken away, over the untouched film. Its lasting change compares the last site with the first, each emptied and relaxed. Two of the film's atoms count as bonded up to 0.33 Å over their covalent radii's sum, unless both are Si, Ge, B or P and they share two or more N, O or C neighbours. A bond is listed as broken or made only if their distance also changes by over 0.5 Å, and a metal's contacts with metals, Si or Ge aren't listed.", "this_charge's_mean_energy_over_the_stablest_at_mid-gap_eV": {"r²SCAN": 0.0, "HSE06": 0.0}, "mean_barrier_eV": {"r²SCAN": 3.16, "r²SCAN+rVV10": 3.17, "PBEsol": 2.66, "HSE06": 3.07, "DD-PBE0": 3.06}, "methods_spread_percent_of_r²SCAN's": 16, "methods_agree_on_the_cells'_order": true, "rates": {"about": "log₁₀ of the rate a second of such a move, from each method's mean barrier, with an assumed prefactor of 10¹³ a second, no field, and the film and the charge unchanged. An error of 0.2 eV is 1.5 powers of ten at 400 °C.", "100 °C": {"r²SCAN": -29.7, "r²SCAN+rVV10": -29.8, "PBEsol": -22.9, "HSE06": -28.5, "DD-PBE0": -28.3, "r²SCAN's_slowest_and_fastest_cells": [-38.5, -20.9]}, "400 °C": {"r²SCAN": -10.7, "r²SCAN+rVV10": -10.7, "PBEsol": -6.9, "HSE06": -10.0, "DD-PBE0": -9.9, "r²SCAN's_slowest_and_fastest_cells": [-15.5, -5.8]}}, "by_cell": {"cell 1": {"search": "14 paths that a learned potential proposed, 663 pulls and 22 bands met 110 sites and 41 converged saddles, in 19,216 force calls, of which the last 9,339 gained little or nothing.", "barrier_eV": {"r²SCAN": 3.81, "r²SCAN+rVV10": 3.83, "PBEsol": 3.2, "HSE06": 3.67, "DD-PBE0": 3.71}, "r²SCAN": {"lowest_site": {"film's_bonds_changed": "none", "neighbours_Å": "N 2.05, N 2.07", "guest's_Bader_charge_e": 0.34, "cell's_moment_μB": 0, "film's_strain_energy_eV": 0.44, "atoms_within_3.6_Å_of_the_guest_xyz": "N -1.02 -1.13 1.37; N 1.37 0.78 -1.34; Ta -0.18 -2.78 0.67; Ta 2.37 -1.00 -1.34; N 0.81 2.95 0.57; N 1.30 -2.63 -1.07; N -2.17 1.87 -1.26; N -2.91 -0.84 -1.01; N 1.52 -2.10 1.91; N 1.85 0.81 2.57; N -1.51 -2.93 -0.92; N -2.88 1.03 1.63; Ta 2.06 2.71 -0.97; Ta -3.44 0.86 -0.24; Ta -1.92 -0.35 2.98"}, "highest_top": {"distance_from_the_lowest_site_Å": 9.4, "film's_bonds_changed_since_then": "none", "neighbours_Å": "N 1.96, N 2.17, N 2.36, N 2.55, N 2.63, Ta 2.69", "guest's_Bader_charge_e": 0.3, "cell's_moment_μB": 0, "film's_strain_energy_eV": 1.62, "atoms_within_3.6_Å_of_the_guest_xyz": "N -0.58 -0.51 1.80; N 1.45 1.08 -1.19; N -1.41 1.84 -0.47; N -0.76 -0.51 -2.38; N 1.48 -2.05 -0.72; Ta -1.03 1.62 1.85; Ta -0.31 1.61 -2.13; Ta 0.69 -2.18 1.47; Ta 2.69 -0.42 -0.49; N 2.72 -0.57 1.41; Ta 0.16 -2.24 -2.32; N 0.58 2.60 1.92; N -0.67 -3.37 1.02"}, "hops": [{"top_eV": 2.9, "neighbours_at_the_top_Å": "N 2.02, N 2.06, N 2.45, Ta 2.57", "next_site_eV": 2.62, "neighbours_there_Å": "N 2.03, N 2.03, N 2.40", "guest_moves_Å": 4.0, "film's_largest_move_Å": 0.5, "lesser_sites_passed": 2}, {"top_eV": 2.78, "neighbours_at_the_top_Å": "N 2.12, N 2.17, N 2.60", "next_site_eV": 1.41, "neighbours_there_Å": "N 1.98, N 2.06, N 2.64, Ta 3.22", "guest_moves_Å": 2.4, "film's_largest_move_Å": 0.4}, {"top_eV": 2.54, "neighbours_at_the_top_Å": "N 2.05, N 2.32, N 2.49, N 2.55, Ta 2.62", "next_site_eV": 1.27, "neighbours_there_Å": "N 2.09, N 2.13, N 2.42", "guest_moves_Å": 2.4, "film's_largest_move_Å": 0.3}, {"top_eV": 3.81, "neighbours_at_the_top_Å": "N 1.96, N 2.17, N 2.36, N 2.55, N 2.63, Ta 2.69", "next_site_eV": 0.0, "neighbours_there_Å": "N 2.05, N 2.07", "guest_moves_Å": 6.1, "film's_largest_move_Å": 0.3}], "film's_bonds_changed_at_the_end": "none", "lasting_change_in_the_film_eV": 0.0}}, "cell 2": {"search": "162 pulls and 11 bands met 51 sites and 9 converged saddles, in 5,466 force calls, of which the last 3,863 gained little or nothing.", "barrier_eV": {"r²SCAN": 2.51, "r²SCAN+rVV10": 2.51, "PBEsol": 2.13, "HSE06": 2.47, "DD-PBE0": 2.42}, "r²SCAN": {"lowest_site": {"film's_bonds_changed": "none", "neighbours_Å": "N 2.08, N 2.11, N 2.44, N 2.65, Ta 2.82", "guest's_Bader_charge_e": 0.24, "cell's_moment_μB": 0, "film's_strain_energy_eV": 0.62, "atoms_within_3.6_Å_of_the_guest_xyz": "N 0.95 0.79 1.68; N -1.01 -0.31 -1.83; N 1.48 1.17 -1.54; N 0.13 -2.61 -0.43; Ta -2.57 1.01 0.58; Ta -0.51 1.61 -2.32; Ta -2.05 -2.00 -0.70; N -2.20 0.07 2.25; N 1.51 -2.30 1.80; N -2.21 2.13 -1.38; N 2.68 -1.46 -1.44; N -1.64 2.72 1.19; N -3.32 -0.38 -0.67; Ta 2.76 1.62 1.16; Ta -0.68 1.92 2.83; Ta 1.55 -0.73 3.05"}, "highest_top": {"distance_from_the_lowest_site_Å": 5.2, "film's_bonds_changed_since_then": {"broken": {"Ta–N": 1}, "made": {"Ta–N": 1}}, "neighbours_Å": "N 2.14, N 2.22, N 2.60, Ta 2.61, Ta 2.93", "guest's_Bader_charge_e": 0.15, "cell's_moment_μB": 0, "film's_strain_energy_eV": 1.5, "atoms_within_3.6_Å_of_the_guest_xyz": "N -0.29 0.00 2.12; N 1.57 1.12 -1.10; N 1.34 -1.25 -1.84; Ta 0.85 2.44 0.36; Ta -1.11 -1.82 1.68; N -1.39 -0.27 -2.33; N -1.47 -2.39 -0.39; N -2.62 -0.32 1.12; Ta 0.38 0.47 -2.84; N -1.40 2.55 0.16; Ta -1.74 1.54 1.76; Ta 0.40 -2.79 -0.79; N 0.75 -2.62 1.10; Ta 3.11 -0.51 -1.03; N 0.09 2.62 2.31; N 3.44 -0.23 0.80"}, "hops": [{"top_eV": 1.65, "neighbours_at_the_top_Å": "N 2.01, N 2.13, N 2.42, N 2.54", "next_site_eV": 1.27, "neighbours_there_Å": "N 2.10, N 2.13, N 2.20, Ta 2.86, Ta 2.92", "guest_moves_Å": 3.2, "film's_largest_move_Å": 0.7, "lesser_sites_passed": 2}, {"top_eV": 1.94, "neighbours_at_the_top_Å": "N 2.01, N 2.31, N 2.40, N 2.65, Ta 2.77, Ta 2.84, Ta 2.93", "next_site_eV": 1.12, "neighbours_there_Å": "N 2.02, N 2.05", "guest_moves_Å": 2.4, "film's_largest_move_Å": 0.6}, {"top_eV": 2.51, "neighbours_at_the_top_Å": "N 2.14, N 2.22, N 2.60, Ta 2.61, Ta 2.93", "next_site_eV": 0.57, "neighbours_there_Å": "N 2.00, N 2.02, N 2.57", "guest_moves_Å": 5.0, "film's_largest_move_Å": 0.8, "lesser_sites_passed": 1}, {"top_eV": 1.01, "neighbours_at_the_top_Å": "N 2.40, N 2.46, N 2.46, N 2.51", "next_site_eV": 0.92, "neighbours_there_Å": "N 2.13, N 2.23, N 2.44", "guest_moves_Å": 2.8, "film's_largest_move_Å": 0.5, "lesser_sites_passed": 1}], "film's_bonds_changed_at_the_end": {"broken": {"Ta–N": 3}, "made": {"Ta–N": 5}}, "lasting_change_in_the_film_eV": 0.05}}}, "run_times": ["further relaxations at one charge, in r²SCAN at the searches' cutoff, in our DFT code, 2 runs (113 atoms): 75 to 76 s each on one H100.", "a stretch of the search for hops, in r²SCAN at the searches' cutoff, in our DFT code, 4 runs (113 atoms): 423 to 1,124 s each on one H100.", "searches for saddles and their ends with a learned potential, and not DFT, 2 runs (113 atoms): 374 to 593 s each on one shared H100.", "saddles from proposed paths, in r²SCAN at the searches' cutoff, in our DFT code (113 atoms): 284 s on one H100.", "bands that could complete a lower chain, in r²SCAN at the searches' cutoff, in our DFT code (113 atoms): 56 s on one H100.", "single points in r²SCAN, with the search for lower states, in our DFT code, 7 runs (112 to 113 atoms): 130 to 1,376 s each on 8 vCPUs (AMD EPYC 9755).", "single points in r²SCAN, then r²SCAN+rVV10, then PBEsol, with the search for lower states, in our DFT code, 4 runs (113 atoms): 271 to 387 s each on 8 vCPUs (AMD EPYC 9755).", "single points in HSE06, then DD-PBE0, with the search for lower states, in our DFT code, 4 runs (113 atoms): 19 to 34 s each on one H100.", "relaxations of the film with the guest taken out, in r²SCAN at the searches' cutoff, in our DFT code, 2 runs (112 atoms): 209 to 260 s each on 4 vCPUs (AMD EPYC 9755)."]}